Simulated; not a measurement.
{"subject": "Diffusion of one Na adatom on Si(100)-(2×1), with one H on each dimer atom", "series": ["Adatoms on Si(100)-(2×1), with one H on each dimer atom, in which the adatom changes"], "substrate": "The cell has H₂₄Si₅₆ and one adatom, in 10.87 × 10.87 Å at 90°, and is 25.8 Å high. The slab was cut from the bulk crystal, with 7 atomic layers and an H-capped back. The lowest 2 layers and their H are held. Its lattice constants are r²SCAN+rVV10's. This is the flat monohydride, whereas a wafer that was last cleaned in HF is rougher and richer in H. The clean slab was relaxed in each semilocal method, also from one random shake, which found nothing lower by over 0.02 eV.", "method": {"r²SCAN+rVV10": "Plane-wave PAW in our DFT code, with a cutoff of 510 eV (the middle of a smooth one), 2 × 2 k-points shifted off Γ, Gaussian smearing of 0.01 eV extrapolated to zero, and a dipole correction. Spin is collinear, with a free moment. Each site and saddle is converged to 0.03 eV/Å on DFT's own forces, and each saddle's DFT curvature along its path is negative or nearly zero, unless a doubt says otherwise. Forces had an SCF tolerance of 1e-6 eV an atom, which is looser than the default. Each energy had the default, and the program's search for lower electronic states.", "rev-vdW-DF2": "Converged in the same way in the same cell, with a cutoff of 510 eV. Its points began at r²SCAN+rVV10's, and it had no search of its own for other sites or paths.", "PBEsol": "Converged in the same way in the same cell, with a cutoff of 510 eV. Its points began at r²SCAN+rVV10's, and it had no search of its own for other sites or paths.", "HSE06+D3(BJ)": "Single points on r²SCAN+rVV10's structures, at 510 eV, with the search for lower electronic states. D3 has its published weights, under which its coefficients can jump along a path, so the barriers are HSE06's without it. Only each route's highest saddle was repeated.", "search": "The learned potential PET-MAD-S v1.6.0, corrected to this case's 20 r²SCAN+rVV10 points, proposed the structures. From 15 unlike places it found 2 sites and traced 2 paths between sites. Exchange with the surface's atoms isn't covered. Every energy here is DFT's, but which sites a saddle joins, and the stability of each point in other directions, rest on that corrected potential. Two uncorrected potentials also relaxed starts on and between the surface's caps. DFT tried 3 proposals of theirs, which gave no site under the lowest until then. One more round let routes stop at minima beneath the surface that lie above the lowest site, and gave no clearly lower route on the corrected potential.", "left_out": "The energies have no zero-point or thermal part, and no spin–orbit coupling. The cell is neutral, and the surface has no defects but those named."}, "known_errors": ["Against 87 measured barriers on flat faces, mostly of metals, r²SCAN+rVV10's median error is 26% (0.08 eV), more often too high than too low, which misses our mark of 20%. Between cases that share an adatom or a substrate and differ by over 0.1 eV, it has the right order in 169 of 186 pairs, with a mean error of 47% of the mean difference. The measurements have errors too, and those of different laboratories sometimes differ severalfold. Only 9 of them aren't on metals (Ge(001), Si(001), TiO2(110), graphene), and there the median error is 31% (0.09 eV), or 26% in PBEsol.", "Against 26 measured adsorption energies of metal atoms, nearly all on metals, r²SCAN+rVV10's median error is 26% (0.53 eV; always guessing the measured median gives 15%), and it binds too strongly in 21. That misses our mark of 10%.", "A harder search from other starts, begun on another potential, was made for 19 random cases of this sort (4 slower ones, on the less symmetric faces above all, had not ended, and may do worse). It changed 1 of 18 barriers by over 0.03 eV (+0.12 eV), and 3 more had a value in only one of the searches. Rearranged structures are only met by chance, and it met one over 0.1 eV below the usual search's lowest in 4 of those cases. In one its lowest site was 0.1 eV (3%) lower.", "Thicker or wider slabs of this sort weren't tried with an adatom."], "meanings": "An adsorption energy is from the clean slab and the free atom, and is negative where the atom binds. A barrier for hopping is the highest saddle on the lowest route that was found from the adatom's lowest site to a copy of it, less that site's energy. A structure counts as rearranged, and not as a site, if an atom of the slab has left its place, or if the adatom lies over 2 Å below where it would touch the slab from above (by covalent radii). Hydrogen isn't counted in that height, and at a site the hydrogens may have turned, and one may have left its atom, by up to 4.2 Å.", "doubts": ["Some of these results are doubtful; see the notes after them."], "energies_eV": {"barrier for hopping, in the easiest direction": {"r²SCAN+rVV10": 0.076, "rev-vdW-DF2": 0.099, "PBEsol": 0.044, "HSE06": 0.066}, "barrier for hopping, in any other direction": {"r²SCAN+rVV10": 0.37, "rev-vdW-DF2": 0.342, "PBEsol": 0.325, "HSE06": 0.305}, "adsorption energy": {"r²SCAN+rVV10": -1.093, "rev-vdW-DF2": -0.891, "PBEsol": -1.176, "HSE06+D3(BJ)": -1.146}}, "agreement_between_methods": ["The barrier for hopping spans 0.055 eV among these 4 methods, or 77% of their mean size.", "The adsorption energy spans 0.285 eV among these 4 methods, or 26% of their mean size.", "They agree on the sign of each energy that more than one of them gives."], "second_code": "r²SCAN+rVV10 single points in VASP, on our DFT code's structures in that functional, at 600 eV and with its own PAW datasets, put the barrier for hopping in the easiest direction at 0.071 eV. That is -0.005 eV (-6%) from our DFT code's, and VASP's largest force on a free atom is 0.03 eV/Å.", "rates_per_second": {"about": "At 25, 100, 250 and 400 °C, for crossing one copy of that saddle from the site that its barrier counts from, by transition-state theory with no tunnelling or recrossing. Every method takes r²SCAN+rVV10's prefactors, which treat the adatom alone, on a held slab, as a quantum harmonic oscillator. The prefactors haven't been checked against measurements, and an error of 0.1 eV in a barrier changes a rate 49-fold at 25 °C and 5.6-fold at 400 °C.", "hopping, in the easiest direction": {"prefactor": "8.2e11, 8.3e11, 8.3e11, 8.4e11 (from vibrations of 1.2, 3.1 and 3.7 THz at the site, and 2.5 and 6.7 THz across the saddle)", "note": "The barrier is under 3 kT from 25 °C in r²SCAN+rVV10, PBEsol and HSE06, and from 250 °C in rev-vdW-DF2. The motion is then no longer by separate hops, and the rate is only a scale.", "r²SCAN+rVV10": "4.3e10, 7.8e10, 1.5e11, 2.3e11", "rev-vdW-DF2": "1.7e10, 3.8e10, 9.3e10, 1.5e11", "PBEsol": "1.5e11, 2.1e11, 3.1e11, 3.9e11", "HSE06": "6.3e10, 1.1e11, 1.9e11, 2.7e11", "fastest_over_slowest": "8.5, 5.5, 3.4, 2.6"}, "hopping, in any other direction": {"prefactor": "4.9e11, 5.0e11, 5.1e11, 5.1e11 (from vibrations of 1.2, 3.1 and 3.7 THz at the site, and 4.7 and 5.9 THz across the saddle)", "r²SCAN+rVV10": "2.8e5, 5.0e6, 1.4e8, 8.6e8", "rev-vdW-DF2": "8.2e5, 1.2e7, 2.6e8, 1.4e9", "PBEsol": "1.6e6, 2.0e7, 3.7e8, 1.9e9", "HSE06": "3.5e6, 3.8e7, 5.8e8, 2.6e9", "fastest_over_slowest": "13, 7.5, 4.2, 3.1"}}, "routes_in_r²SCAN+rVV10": {"barrier for hopping, in the easiest direction": "The route runs along the dimer rows. On the corrected potential the route has 1 move, of 3.8 Å, and advances by (-2.7, -2.7) Å.", "barrier for hopping, in any other direction": "The route runs across the dimer rows. On the corrected potential the route has 2 moves, of 4.0 and 3.9 Å, and advances by (5.4, -5.4) Å."}, "sites_and_saddles_in_r²SCAN+rVV10": {"lowest site": {"nearest_neighbours_A": "1 H at 2.70, 1 H at 2.72, 1 H at 2.75, 1 H at 2.77, 1 Si at 3.04, 1 Si at 3.05, 1 Si at 3.38, 1 Si at 3.39, 1 Si at 3.41, 1 Si at 3.43, 1 Si at 3.46", "height_over_the_clean_slab's_outermost_atom_A": -0.47, "most_displaced_atom_of_the_slab": "H, by 0.18 Å", "adatom's_Hirshfeld_moment_muB": 0.0, "atoms_around_the_adatom_A": "Na 0.00 0.00 0.00; H -0.13 2.67 0.37; H 2.69 -0.14 0.37; H -2.73 0.09 0.37; H 0.10 -2.74 0.37; Si -1.47 1.42 -2.25; Si 1.43 -1.48 -2.24; Si -0.52 3.18 -1.01; Si 3.19 -0.54 -1.01; Si -3.23 0.47 -1.01; Si 0.49 -3.24 -1.00; Si -0.02 -0.03 -3.46"}, "saddle of the hop in the easiest direction": {"energy_over_the_lowest_site_eV": 0.076, "nearest_neighbours_A": "2 H at 2.31, 2 Si at 2.83, 2 Si at 3.28, 1 Si at 3.38, 1 Si at 3.39", "height_over_the_clean_slab's_outermost_atom_A": -0.87, "most_displaced_atom_of_the_slab": "Si, by 0.16 Å", "adatom's_Bader_charge_e": 0.88, "adatom's_Hirshfeld_moment_muB": 0.0, "adatom's_rough_share_of_the_motion_along_the_path": 0.99, "atoms_around_the_adatom_A": "Na 0.00 0.00 0.00; H 1.60 -1.47 0.78; H -1.47 1.60 0.78; Si 2.02 -1.88 -0.63; Si -1.88 2.02 -0.63; Si -2.76 0.15 -1.77; Si 0.15 -2.76 -1.77; Si 2.88 -0.02 -1.77; Si -0.02 2.88 -1.77; Si -1.29 -1.29 -3.01; Si 1.42 1.42 -3.00"}, "saddle of the hop in another direction": {"energy_over_the_lowest_site_eV": 0.37, "nearest_neighbours_A": "2 H at 2.16, 2 Si at 2.93, 1 Si at 3.19", "height_over_the_clean_slab's_outermost_atom_A": 0.55, "most_displaced_atom_of_the_slab": "H, by 0.17 Å", "adatom's_Bader_charge_e": 0.89, "adatom's_Hirshfeld_moment_muB": 0.0, "adatom's_rough_share_of_the_motion_along_the_path": 0.98, "atoms_around_the_adatom_A": "Na 0.00 0.00 0.00; H -1.43 -1.47 -0.67; H 1.47 1.43 -0.67; Si 1.02 1.78 -2.09; Si -1.78 -1.02 -2.09; Si 0.08 -0.08 -3.19; H -3.78 1.05 -0.58; H -1.05 3.78 -0.58; Si -0.70 3.43 -2.00; Si -3.43 0.70 -2.00"}}, "clean_surface": {"band_edges_on_a_Γ_centred_2x2_mesh_from_the_vacuum_eV": {"r²SCAN+rVV10": [-5.19, -3.77], "HSE06+D3(BJ)": [-5.43, -3.59]}, "the_same_at_the_k_points_of_the_adatom's_runs,_which_can_miss_the_edges": {"r²SCAN+rVV10": [-5.24, -3.56], "HSE06+D3(BJ)": [-5.49, -3.37]}}, "free_atom": {"moment_muB": {"r²SCAN+rVV10": 1.0, "rev-vdW-DF2": 1.0, "PBEsol": 1.0, "HSE06+D3(BJ)": 1.0}}, "notes_on_the_results": {"doubts": ["Its lowest site leaves the surface's caps whole. One or two starts with the atom inside the surface's bonds to H gave no converged structure with such a bond open, which doesn't rule out a lower one.", "In r²SCAN+rVV10 the lowest site, saddle of the hop in the easiest direction and saddle of the hop in another direction have partly filled or nearly touching levels, so the energy and moment there may depend on the cell and the k-mesh, and no polaron was sought.", "In HSE06+D3(BJ) the lowest site, saddle of the hop in the easiest direction and saddle of the hop in another direction have partly filled or nearly touching levels, so the energy and moment there may depend on the cell and the k-mesh, and no polaron was sought."]}, "run_times": ["r²SCAN+rVV10 relaxation of a clean slab in our DFT code (80 atoms): 49 s on 16 vCPUs (AMD EPYC).", "search for sites and paths on the learned potential PET-MAD-S v1.6.0 (81 atoms): 215 s on 8 vCPUs (AMD EPYC).", "r²SCAN+rVV10 single points that steer the search in our DFT code, 9 runs (81 atoms): 10 to 18 s each on one H100.", "search for sites and paths on the learned potential PET-MAD-S v1.6.0, corrected to the DFT points so far, 4 runs (81 atoms): 93 to 451 s each on 8 vCPUs (AMD EPYC, Intel Xeon).", "r²SCAN+rVV10 points that settle a minimum, and its search for lower states, in our DFT code, 7 runs (81 atoms): 24 to 52 s each on one H100.", "r²SCAN+rVV10 points that settle a saddle, and its search for lower states, in our DFT code, 2 runs (81 atoms): 35 to 41 s each on one H100.", "search for sites between the caps, on the learned potential PET-MAD-S v1.6.0 (81 atoms): 56 s on 16 vCPUs (AMD EPYC).", "search for sites between the caps, on the learned potential PET-OMat-S v1.0.0 (81 atoms): 41 s on 16 vCPUs (Intel Xeon).", "r²SCAN+rVV10 single point of a clean slab, with the search for lower states, in our DFT code (80 atoms): 44 s on 16 vCPUs (AMD EPYC).", "r²SCAN+rVV10 states of a free atom in our DFT code (1 atoms): 128 s on 8 vCPUs (Intel Xeon).", "r²SCAN+rVV10 single point of a clean slab, for its band edges, in our DFT code (80 atoms): 6 s on one H200.", "rev-vdW-DF2 relaxation of a clean slab in our DFT code, 2 runs (80 atoms): 25 to 51 s each on 16 vCPUs (AMD EPYC).", "rev-vdW-DF2 points that settle a minimum, and its search for lower states, in our DFT code, 2 runs (81 atoms): 24 to 32 s each on one H100.", "PBEsol relaxation of a clean slab in our DFT code, 2 runs (80 atoms): 16 to 35 s each on 16 vCPUs (AMD EPYC).", "PBEsol points that settle a minimum, and its search for lower states, in our DFT code, 2 runs (81 atoms): 20 to 24 s each on one H100.", "r²SCAN+rVV10 single points for the adatom's vibrations in our DFT code, 3 runs (81 atoms): 14 to 16 s each on one H100.", "rev-vdW-DF2 single point of a clean slab, with the search for lower states, in our DFT code (80 atoms): 38 s on 16 vCPUs (AMD EPYC).", "rev-vdW-DF2 states of a free atom in our DFT code (1 atoms): 24 s on 8 vCPUs (AMD EPYC).", "rev-vdW-DF2 points that settle a saddle, and its search for lower states, in our DFT code, 2 runs (81 atoms): 25 to 33 s each on one H100.", "PBEsol single point of a clean slab, with the search for lower states, in our DFT code (80 atoms): 31 s on 16 vCPUs (AMD EPYC).", "PBEsol states of a free atom in our DFT code (1 atoms): 26 s on 8 vCPUs (Intel Xeon).", "PBEsol points that settle a saddle, and its search for lower states, in our DFT code, 2 runs (81 atoms): 26 to 36 s each on one H100.", "HSE06+D3(BJ) single point of a clean slab, with the search for lower states, in our DFT code (80 atoms): 23 s on one H200.", "HSE06+D3(BJ) states of a free atom in our DFT code (1 atoms): 64 s on 8 vCPUs (Intel Xeon).", "HSE06+D3(BJ) single point of a clean slab, for its band edges, in our DFT code (80 atoms): 9 s on one H200.", "HSE06+D3(BJ) single points, with the search for lower states, in our DFT code (81 atoms): 47 s on one H100."]}